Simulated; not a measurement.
{"formula": "NaCa2SbCl8", "space_group": "P2/m", "property": "effective masses", "method": {"name": "r²SCAN+rVV10 without spin–orbit coupling or phonons, as the bare bands' conductivity masses, averaged over each edge's carriers at 300 K", "program": "The DFT code and BoltzTraP2 26.3.1", "known_error": "In our tests against HSE06 with spin–orbit coupling, r²SCAN's mean masses were 8% off for the electrons of 12 semiconductors and 13% off for the holes of nine, which were mostly too light."}, "notes": ["A carrier's mass is the harmonic mean over directions.", "The distance to the next band is the least at one k-point, among the states within 0.1 eV of the edge.", "Spin–orbit coupling on its heavy atoms can change the masses markedly.", "Values are capped at 50 mₑ. A heavier mass is only rough, and the interpolation's noise can make it far too light.", "Coordinates of k are in the reciprocal axes of the conventional cell.", "The remaining notes are on the crystal's structure and ground state.", "The gap of a halide in r²SCAN+rVV10 is typically 25 to 35% too narrow, by our tests.", "With spin–orbit coupling a gap in r²SCAN+rVV10 is usually too narrow, so it needn't be nearer the real one than the gap without."], "structure": {"cell": {"a": 6.12, "b": 8.231, "c": 6.445, "beta": 90.32}, "sites": [["Na", "1a", 0, 0, 0], ["Ca", "2l", 0.5, 0.2414, 0.5], ["Sb", "1b", 0, 0.5, 0], ["Cl", "2m", 0.2623, 0, 0.3396], ["Cl", "2n", 0.2547, 0.5, 0.3431], ["Cl", "4o", 0.24, 0.2625, 0.8446]], "relaxed_in": "r²SCAN+rVV10", "starting_structure": "a calculated one from the Alexandria database"}, "values": {"electron_mass_mₑ": 1.0, "electron_masses_by_direction_mₑ": {"along [101]": 0.35, "at 2° from [10−1]": 11, "along b": "over 50"}, "electron_density_of_states_mass_mₑ": 3.6, "effective_density_of_conduction_states_at_300_K_per_cm3": 1.7e+20, "conduction_bottom_at": "zone-boundary point k = (0.5, 0.5, 0)", "distance_to_the_next_conduction_band_eV": 0.34, "hole_mass_mₑ": 1.6, "hole_masses_by_direction_mₑ": {"at 19° from [101]": 0.84, "at 22° from [10−1]": 2.6, "along b": 4.2}, "hole_density_of_states_mass_mₑ": 1.8, "effective_density_of_valence_states_at_300_K_per_cm3": 6.2e+19, "valence_top_at": "zone-boundary point k = (0.5, 0.5, 0)", "distance_to_the_next_valence_band_eV": 0.8}, "ground_state": {"method": "r²SCAN+rVV10", "program": "dft", "energy_above_hull_meV_per_atom": 42, "magnetic_order": "none"}, "notes_on_the_results": {"notes": ["Electrons, whose edge lies at the zone-boundary point k = (0.5, 0.5, 0): 0.35 mₑ along [101], 11.3 at 2° from [10−1] and 280 along b, with a harmonic mean of 1.01. Their density-of-states mass, with all bands and valleys, is 3.64 mₑ. At the edge's own wavevector, the next band lies 0.78 eV higher. Among the states within 0.1 eV of the edge, that vertical distance falls to about 0.34 eV."]}, "run_times": {"this_property": ["r²SCAN+rVV10 single point with band energies, 6 runs (12 atoms, 36 k-points): from 7 s (bands at 263 k-points) to 24 s (bands at 320 k-points) on 16 vCPUs, summing to 89 s.", "BoltzTraP2, band interpolation and Boltzmann transport (12 atoms, 3 bands, 838 irreducible k-points): 29 s on 4 vCPUs (AMD EPYC).", "Together these used 26 vCPU-minutes."]}}